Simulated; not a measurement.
{"formula": "LuOI", "space_group": "P4/nmm", "property": "dielectric response", "method": {"name": "r²SCAN perturbation theory for the field, and r²SCAN+rVV10 finite displacements for the vibrations, at 0 K", "program": "dft", "known_error": "In our tests against measurements, in r²SCAN, electronic permittivities of main-group and closed-shell compounds were typically 4% too high (65 crystals), and static ones under 20 were 4% off (85, mostly measured at room temperature)."}, "notes": ["The indices and the reflectance, at normal incidence, hold well below the gap and above the vibrations, and the polarisability is by Clausius and Mossotti's relation. A single permittivity is a mean over directions, and the single index and the reflectance follow from the mean electronic permittivity. The principal indices are listed lowest first, and the birefringence is their spread.", "Tensors have x along a and y in the plane of a and b, and a Born tensor is that of the atom at its site's listed position, with a row for each direction of the field.", "The listed frequencies are harmonic, at Γ and transverse, with each degenerate set given once. Stability away from Γ wasn't calculated.", "The values leave out spin–orbit coupling.", "The remaining notes are on the crystal's structure and ground state.", "The gap in r²SCAN+rVV10 is typically 20 to 30% too narrow, by our tests.", "With spin–orbit coupling a gap in r²SCAN+rVV10 is usually too narrow, so it needn't be nearer the real one than the gap without."], "structure": {"origin_choice": 2, "cell": {"a": 3.842, "c": 9.159}, "sites": [["Lu", "2c", 0.25, 0.25, 0.116], ["O", "2a", 0.75, 0.25, 0], ["I", "2c", 0.25, 0.25, 0.6788]], "relaxed_in": "r²SCAN+rVV10", "starting_structure": "a measured one from the Crystallography Open Database"}, "values": {"static_permittivity": 13.2, "electronic_permittivity": 4.61, "ionic_permittivity": 8.55, "refractive_index": 2.15, "principal_refractive_indices": [2.015, 2.211, 2.211], "birefringence": 0.196, "reflectance_below_the_gap": 0.133, "electronic_polarisability_Å3_per_formula_unit": 8.82, "static_permittivity_tensor": [[16.8, 0, 0], [0, 16.8, 0], [0, 0, 5.78]], "electronic_permittivity_tensor": [[4.89, 0, 0], [0, 4.89, 0], [0, 0, 4.06]], "born_charges_e": [{"site": "Lu", "mean": 3.83, "tensor": [[4.29, 0, 0], [0, 4.29, 0], [0, 0, 2.9]]}, {"site": "O", "mean": -2.63, "tensor": [[-2.85, 0, 0], [0, -2.85, 0], [0, 0, -2.17]]}, {"site": "I", "mean": -1.2, "tensor": [[-1.43, 0, 0], [0, -1.43, 0], [0, 0, -0.73]]}], "infrared_active_frequencies_cm-1": [56, 116, 377, 511], "permittivity_that_each_adds": [5.95, 0.27, 2.02, 0.31], "other_optical_frequencies_cm-1": [53, 100, 116, 177, 388, 549], "highest_polar_longitudinal_frequency_cm-1": 567}, "ground_state": {"method": "r²SCAN+rVV10", "program": "dft", "energy_above_hull_meV_per_atom": 0, "magnetic_order": "none"}, "notes_on_the_results": {"notes": ["Of the 8.55 that the ions add to the mean permittivity, 5.95 comes from the vibration at 56 cm⁻¹ (kinetic energy 60% I and 38% Lu) and 2.02 from that at 377 cm⁻¹ (93% O). The polar vibrations' mean frequency, weighted by what each adds and taken over inverse squares, is 66 cm⁻¹.", "The lowest optical vibration's kinetic energy is 100% I, and the highest one's 99% O.", "The structure's symmetry forbids piezoelectricity."]}, "run_times": {"this_property": ["r²SCAN+rVV10 finite-difference Γ-point phonons with their ground state (6 atoms, 72 k-points): 16 s on 16 vCPUs (AMD EPYC).", "r²SCAN DFPT permittivity and Born charges with their ground state (6 atoms, 72 k-points, further k-points of its own for the field's response): 30 s on 4 vCPUs (AMD EPYC).", "Together these used 6.3 vCPU-minutes."]}}